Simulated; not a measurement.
{"formula": "Mg3CrN4", "space_group": "Pmn2_1", "property": "second-order optical susceptibility", "method": {"name": "r²SCAN perturbation theory to third order, for the electrons at low frequency with the ions held", "program": "The DFT code, with our own scripts for the figures over directions", "known_error": "In our tests on 17 crystals with gaps over 1.5 eV in r²SCAN, a main entry was typically 15% from the one measured with infrared light and at worst 3 times it, in NaNO₂, and small entries were far rougher."}, "notes": ["The response has local fields but no excitons, and keeps r²SCAN's own gap, which is about 2.1 eV on its k-mesh, though a mesh can miss the band edges.", "d is half of χ⁽²⁾, in Voigt's notation with x, y and z along a, b and c. Symmetry, and Kleinman's at low frequency, gives the entries that aren't listed, and all change sign in the inverted crystal.", "A powder's d is Kurtz and Perry's root mean square over orientations, which ignores phase matching. The largest d is a size, without its sign.", "The remaining notes are on the crystal's structure and ground state.", "The gap in r²SCAN is typically 20 to 30% too narrow, by our tests."], "structure": {"cell": {"a": 6.556, "b": 5.678, "c": 5.147}, "sites": [["Mg", "2a", 0, 0.1525, 0], ["Mg", "4b", 0.247, 0.3282, 0.4983], ["Cr", "2a", 0, 0.8259, 0.4885], ["N", "2a", 0, 0.1176, 0.5916], ["N", "2a", 0, 0.8214, 0.1561], ["N", "4b", 0.2215, 0.6821, 0.5934]], "relaxed_in": "r²SCAN", "starting_structure": "a calculated one from the Alexandria database"}, "values": {"powder_d_pm_per_V": 6.38, "largest_d_with_pump_and_harmonic_polarised_alike_pm_per_V": 12.8, "light_polarised_for_that_d": "along c", "d_pm_per_V": {"d33": -12.8, "d32": 7.11, "d31": 2.67}, "refractive_indices_for_light_polarised": {"along a": 2.368, "along b": 2.281, "along c": 2.343}, "miller_ratio_pm_per_V": 0.073}, "ground_state": {"method": "r²SCAN", "program": "dft", "energy_above_hull_meV_per_atom": 0, "magnetic_order": "none"}, "notes_on_the_results": {"notes": ["Miller's ratio is the powder's d over the cube of the mean linear susceptibility. The run bounds its own numerical error at 0.06 pm/V in an entry of d."]}, "run_times": {"this_property": ["r²SCAN DFPT Raman tensors and χ⁽²⁾ with their ground state (16 atoms, 80 k-points, further k-points of its own for the field's response): 64 s on 16 vCPUs (AMD EPYC)."]}}